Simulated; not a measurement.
{"material": "amorphous SiO₂/largely crystalline HfO₂ with an oxide layer of 75% Ta and 25% Pm", "family": "dipole layers between amorphous silica and largely crystalline hafnia", "design": {"dopant": "Pm", "codopant": "Ta", "share": 75}, "added_cations_1e14_per_cm2": {"Pm": 1.81, "Ta": 5.44}, "method": "Learned potentials made this structure. NEP89 quenched the two films, and PET-MAD relaxed them, and then, with every mass set to 25 u, melted the middle of the stack at 5000 K, held it at 3200 K for 4.5 ps, cooled it to 1400 K in 9 ps and then to 100 K, and relaxed it. r²SCAN in our DFT code at 500 eV (PAW, Γ point, dipole correction) then relaxed it for up to 12 steps, towards 0.12 eV/Å. Atoms tagged 0 stayed where the potentials put them, and those tagged 2 moved as one body. The undoped stacks' and crystalline oxides' values were calculated beforehand in our DFT code, with the same PAW files. A threshold shift is the vacuum step of a blank, which is the same stack with a layer of HfO₂, less this stack's. The learned potential is poor for open 4f shells, so it melted La in place of Pm, and only the DFT relaxation tells the two apart. There Pm is trivalent, with its 4f electrons held in the core, so their levels are left out of the gap.", "check_against_measurements": "This method missed its check: for six elements, differences between mean shifts were 0.32 V off, where 0.25 was allowed and predicting no change gives 0.44. That supports a large change's direction, and not its size. The other quantities are unchecked. No measured shift was compared for Pm.", "limits": "There is no silicon channel, gate metal or fixed charge, and the layer was put at the interface by hand. The potentials have no explicit long-range electrostatics. PET-MAD's energies favour large dipoles more than r²SCAN's do, so it probably exaggerates differences between layers. The slab's free faces can set its gap. The melt's height is fixed by an assumed volume for each oxide, which the added thickness mostly repeats.", "note": "This is one small glass. Its step scatters from glass to glass by 0.6 to 1.2 V, depending on the layer, so only the mean of many is a prediction. A state's shares are as our DFT code divides it among the atoms, and another division would give other shares.", "caution": "Some of these results are doubtful; see the notes after them.", "zero_of_the_shifts": "The blank only adds HfO₂ to HfO₂, which should shift nothing, yet its vacuum step lies 0.26 ± 0.05 V from that of the stack with no layer, for an unknown cause. So the zero of these shifts is unsure by about that much, and those from the blank were mostly more negative than the measured ones. This layer's mean shift is negative from the blank and positive from the stack with no layer, so the calculation doesn't show which way it moves a threshold.", "threshold_shift_of_all_cells_V": {"mean": -0.23, "standard_error": 0.068, "cells": 128, "mean_from_the_stack_with_no_layer": 0.035}, "r2SCAN": {"vacuum_step_hafnia_less_silica_eV": -0.812, "slab_gap_eV": 3.655, "highest_filled_state_shares": {"Si": 0.0, "O": 0.95, "Hf": 0.05, "Pm": 0.0, "Ta": 0.0}, "lowest_empty_state_shares": {"Si": 0.01, "O": 0.37, "Hf": 0.07, "Pm": 0.02, "Ta": 0.55}, "threshold_shift_V": -0.668, "largest_force_left_eV_per_angstrom": 0.079, "dopants": {"Pm": {"effective_coordination_number": 5.19, "oxygen_bond_angstrom": 2.373, "share_of_its_oxygens_on_Si": 0.3, "share_of_its_oxygens_on_Hf": 0.3}, "Ta": {"effective_coordination_number": 5.07, "oxygen_bond_angstrom": 1.939, "share_of_its_oxygens_on_Si": 0.22, "share_of_its_oxygens_on_Hf": 0.56}}, "Si_O_Si_bridges": 44, "oxygens_on_one_Si": 8, "O_O_bonds": 0}, "structure_from_the_learned_potentials": {"cell_angstrom": [10.5, 10.5, 30.0], "elements": "Si O Si O O O O O O Si O O Si O O O Si O O O Si O O O Si O O O O O Si O Si Si Si Si Si Si O O O O O Si Si O O O Si O O Si O Si Si O O Si O Si O O O O Si O O O O O Si O O Hf O O O O O O O O Hf Hf O Hf O O Hf O O O O O O O O O Hf Hf Hf Hf Hf Hf Hf O Hf O O O O O Hf Hf Hf Hf O O O Hf O O O Hf O O O Hf O O O O O Hf Hf O O O O Hf O Hf O O O O O O O O O Pm Ta O Ta O O Ta O O O Ta Pm Ta O O O Ta O O", "tags": "00101001100001000111111100000101000011100011011011010110011001000110111021122122111211212121211222121211122111121121221122221122221212211212122111111111111111111111111111", "positions_angstrom": [[4.132, 8.754, 6.089], [2.688, 8.373, 5.387], [6.983, 1.224, 13.475], [7.721, 10.191, 6.45], [7.786, 5.658, 12.085], [3.812, 10.216, 6.697], [1.936, 1.716, 6.208], [3.872, 2.838, 10.366], [5.849, 9.145, 10.596], [5.612, 3.394, 6.801], [0.353, 2.418, 8.297], [10.269, 0.332, 6.803], [8.254, 7.881, 8.624], [9.388, 2.836, 10.5], [8.756, 3.938, 8.06], [3.432, 5.638, 8.507], [9.342, 2.672, 8.891], [1.588, 1.245, 10.685], [0.7, 9.161, 10.995], [6.14, 3.986, 10.908], [4.784, 7.955, 11.013], [5.443, 6.508, 11.362], [5.892, 0.513, 17.068], [1.652, 7.579, 12.929], [0.407, 1.832, 6.759], [3.043, 1.366, 8.477], [9.001, 9.326, 8.607], [4.945, 4.82, 6.378], [0.233, 7.231, 5.709], [1.462, 6.649, 10.316], [9.237, 6.753, 6.147], [3.677, 7.811, 9.847], [8.638, 3.799, 6.433], [2.546, 6.866, 9.132], [3.883, 5.871, 6.952], [1.753, 7.31, 6.234], [0.879, 7.616, 11.505], [6.054, 3.849, 14.757], [3.884, 0.251, 10.763], [9.83, 2.774, 5.932], [2.514, 5.866, 6.057], [5.71, 3.415, 8.405], [10.373, 3.309, 13.07], [0.979, 0.111, 11.677], [7.04, 8.724, 6.231], [5.743, 4.711, 13.41], [7.98, 2.208, 12.642], [8.46, 1.379, 8.413], [5.455, 2.93, 9.917], [10.14, 0.86, 12.242], [4.424, 7.41, 6.977], [8.364, 7.141, 11.74], [5.634, 8.903, 5.427], [6.236, 5.211, 11.948], [9.487, 2.398, 12.08], [9.16, 6.843, 7.77], [8.917, 5.226, 5.719], [3.064, 1.453, 10.066], [8.071, 7.441, 10.162], [3.354, 1.25, 6.908], [6.888, 8.104, 7.753], [7.852, 8.204, 12.842], [7.098, 3.296, 6.136], [4.581, 2.198, 6.397], [8.854, 0.055, 7.563], [6.065, 1.407, 10.018], [5.911, 0.589, 12.448], [1.863, 7.658, 7.854], [9.973, 6.901, 11.887], [4.085, 8.47, 12.372], [5.496, 0.195, 10.961], [8.114, 7.74, 5.484], [9.134, 1.479, 24.558], [6.636, 1.406, 18.727], [8.283, 4.968, 20.949], [6.326, 1.477, 24.609], [9.135, 4.981, 24.556], [7.948, 8.491, 21.005], [1.396, 3.228, 22.797], [3.891, 8.478, 24.56], [2.469, 9.955, 15.434], [0.549, 3.61, 19.73], [8.763, 3.546, 16.738], [10.43, 10.226, 24.185], [10.252, 4.543, 16.138], [4.273, 6.832, 20.581], [3.886, 1.484, 24.554], [8.575, 4.358, 18.608], [7.763, 1.478, 23.086], [5.302, 0.879, 19.969], [3.927, 6.727, 22.6], [2.702, 1.36, 20.959], [9.141, 8.48, 24.559], [4.759, 9.722, 14.519], [0.754, 1.263, 17.352], [3.883, 4.981, 24.56], [6.324, 4.977, 24.61], [3.92, 3.235, 22.6], [6.626, 5.152, 18.822], [5.18, 6.728, 24.185], [6.449, 8.341, 18.105], [2.514, 4.979, 23.084], [9.132, 3.118, 20.305], [9.101, 6.847, 20.469], [3.335, 7.114, 16.985], [6.646, 3.228, 22.796], [10.432, 6.728, 24.181], [7.368, 4.321, 15.552], [8.69, 1.934, 18.293], [7.878, 1.509, 20.764], [2.65, 3.18, 18.468], [9.172, 3.227, 22.602], [1.41, 8.412, 19.256], [1.568, 1.591, 19.343], [7.762, 4.978, 23.085], [3.904, 10.206, 20.53], [9.174, 10.227, 22.601], [1.076, 4.979, 24.607], [2.749, 8.443, 20.98], [9.134, 10.1, 20.436], [1.075, 1.477, 24.613], [6.332, 8.48, 24.611], [6.649, 10.227, 22.793], [5.175, 3.228, 24.183], [5.56, 5.384, 20.406], [10.418, 8.455, 20.686], [6.65, 6.73, 22.799], [5.182, 10.226, 24.184], [1.399, 10.229, 22.797], [3.925, 10.225, 22.602], [7.765, 6.989, 18.881], [9.175, 6.73, 22.599], [9.271, 1.785, 15.828], [2.518, 8.479, 23.086], [2.512, 1.479, 23.086], [2.694, 5.104, 20.843], [2.952, 6.806, 19.071], [1.402, 6.73, 22.791], [7.727, 0.025, 14.22], [10.426, 3.227, 24.186], [2.49, 10.214, 19.038], [7.767, 8.478, 23.087], [1.082, 8.477, 24.608], [5.43, 6.493, 17.794], [6.13, 2.244, 14.449], [1.649, 7.988, 17.326], [2.027, 3.469, 15.096], [1.874, 10.354, 13.011], [10.389, 1.304, 20.412], [3.49, 1.631, 16.434], [9.475, 7.273, 14.749], [0.301, 5.491, 14.243], [3.005, 8.814, 13.882], [4.457, 8.841, 17.27], [1.816, 4.984, 19.226], [6.175, 3.276, 18.261], [0.396, 6.285, 19.425], [4.316, 10.391, 16.17], [10.348, 9.776, 18.684], [2.511, 5.224, 17.23], [3.213, 7.299, 14.983], [3.182, 3.487, 16.513], [0.877, 1.425, 14.772], [9.559, 0.399, 17.322], [9.592, 9.707, 15.867], [4.767, 4.117, 15.747], [5.212, 8.509, 19.883], [8.286, 8.691, 14.757], [7.84, 10.021, 18.621], [7.119, 8.316, 16.151]]}, "structure_after_r2SCAN": {"cell_angstrom": [10.5, 10.5, 30.0], "elements": "Si O Si O O O O O O Si O O Si O O O Si O O O Si O O O Si O O O O O Si O Si Si Si Si Si Si O O O O O Si Si O O O Si O O Si O Si Si O O Si O Si O O O O Si O O O O O Si O O Hf O O O O O O O O Hf Hf O Hf O O Hf O O O O O O O O O Hf Hf Hf Hf Hf Hf Hf O Hf O O O O O Hf Hf Hf Hf O O O Hf O O O Hf O O O Hf O O O O O Hf Hf O O O O Hf O Hf O O O O O O O O O Pm Ta O Ta O O Ta O O O Ta Pm Ta O O O Ta O O", "tags": "00101001100001000111111100000101000011100011011011010110011001000110111021122122111211212121211222121211122111121121221122221122221212211212122111111111111111111111111111", "positions_angstrom": [[4.132, 8.754, 6.089], [2.688, 8.373, 5.387], [6.918, 1.157, 13.41], [7.721, 10.191, 6.45], [7.746, 5.628, 12.059], [3.812, 10.216, 6.697], [1.936, 1.716, 6.208], [3.906, 2.78, 10.394], [5.855, 9.077, 10.505], [5.612, 3.394, 6.801], [0.353, 2.418, 8.297], [10.269, 0.332, 6.803], [8.254, 7.881, 8.624], [9.366, 2.804, 10.492], [8.756, 3.938, 8.06], [3.432, 5.638, 8.507], [9.342, 2.672, 8.891], [1.584, 1.234, 10.652], [0.605, 9.188, 11.005], [6.212, 3.886, 10.871], [4.801, 7.892, 10.94], [5.426, 6.414, 11.204], [5.724, 0.588, 16.867], [1.573, 7.562, 12.888], [0.407, 1.832, 6.759], [3.043, 1.366, 8.477], [9.001, 9.326, 8.607], [4.945, 4.82, 6.378], [0.233, 7.231, 5.709], [1.441, 6.674, 10.297], [9.237, 6.753, 6.147], [3.668, 7.826, 9.799], [8.638, 3.799, 6.433], [2.546, 6.866, 9.132], [3.883, 5.871, 6.952], [1.753, 7.31, 6.234], [0.809, 7.626, 11.464], [5.952, 3.789, 14.622], [3.87, 0.175, 10.701], [9.83, 2.774, 5.932], [2.514, 5.866, 6.057], [5.71, 3.415, 8.405], [10.22, 3.523, 12.967], [0.971, 0.135, 11.671], [7.04, 8.724, 6.231], [5.647, 4.68, 13.297], [7.956, 2.131, 12.621], [8.46, 1.379, 8.413], [5.472, 2.861, 9.892], [10.224, 0.963, 12.336], [4.424, 7.41, 6.977], [8.322, 7.1, 11.699], [5.634, 8.903, 5.427], [6.216, 5.152, 11.86], [9.444, 2.441, 12.088], [9.16, 6.843, 7.77], [8.917, 5.226, 5.719], [3.071, 1.418, 10.06], [8.041, 7.393, 10.127], [3.354, 1.25, 6.908], [6.888, 8.104, 7.753], [7.772, 8.213, 12.719], [7.098, 3.296, 6.136], [4.581, 2.198, 6.397], [8.854, 0.055, 7.563], [6.045, 1.324, 9.906], [5.898, 0.524, 12.34], [1.863, 7.658, 7.854], [9.928, 6.874, 11.834], [4.107, 8.361, 12.309], [5.486, 0.12, 10.864], [8.114, 7.74, 5.484], [8.918, 1.408, 24.297], [6.488, 1.391, 18.558], [8.058, 4.907, 20.671], [6.109, 1.406, 24.347], [8.919, 4.91, 24.294], [7.775, 8.427, 20.732], [1.179, 3.157, 22.535], [3.674, 8.406, 24.298], [2.357, 9.775, 15.343], [0.382, 3.528, 19.466], [8.736, 3.483, 16.507], [10.213, 10.155, 23.924], [10.197, 4.572, 16.053], [4.11, 6.738, 20.35], [3.669, 1.413, 24.293], [8.428, 4.232, 18.381], [7.547, 1.408, 22.824], [5.15, 0.761, 19.741], [3.71, 6.656, 22.338], [2.507, 1.258, 20.7], [8.925, 8.409, 24.298], [4.669, 9.718, 14.418], [0.654, 1.165, 17.118], [3.666, 4.91, 24.298], [6.108, 4.906, 24.348], [3.704, 3.164, 22.338], [6.509, 5.06, 18.703], [4.963, 6.657, 23.924], [6.337, 8.261, 17.983], [2.298, 4.908, 22.822], [8.989, 3.054, 20.087], [8.964, 6.782, 20.229], [3.295, 7.045, 16.822], [6.429, 3.157, 22.534], [10.216, 6.657, 23.919], [7.271, 4.242, 15.417], [8.531, 1.85, 17.983], [7.697, 1.461, 20.484], [2.474, 3.088, 18.217], [8.955, 3.156, 22.34], [1.26, 8.36, 18.982], [1.38, 1.502, 19.1], [7.546, 4.908, 22.824], [3.73, 10.116, 20.28], [8.958, 10.156, 22.34], [0.86, 4.908, 24.345], [2.547, 8.375, 20.714], [8.97, 10.033, 20.181], [0.859, 1.406, 24.351], [6.116, 8.409, 24.349], [6.433, 10.156, 22.532], [4.959, 3.158, 23.922], [5.394, 5.3, 20.258], [10.249, 8.397, 20.411], [6.434, 6.658, 22.537], [4.966, 10.156, 23.922], [1.182, 10.158, 22.536], [3.709, 10.154, 22.341], [7.66, 6.886, 18.65], [8.959, 6.659, 22.338], [9.325, 1.732, 15.57], [2.302, 8.408, 22.824], [2.295, 1.408, 22.824], [2.495, 5.014, 20.594], [2.791, 6.721, 18.851], [1.185, 6.659, 22.53], [7.579, -0.048, 14.215], [10.209, 3.156, 23.924], [2.383, 10.143, 18.74], [7.551, 8.408, 22.825], [0.866, 8.406, 24.347], [5.284, 6.412, 17.687], [6.016, 2.193, 14.314], [1.561, 7.89, 17.086], [1.881, 3.45, 14.883], [1.923, 10.337, 12.947], [10.207, 1.254, 20.198], [3.219, 1.564, 16.098], [9.285, 7.108, 14.6], [0.233, 5.427, 14.124], [2.981, 8.715, 13.791], [4.385, 8.787, 17.125], [1.647, 4.915, 18.963], [5.946, 3.233, 18.156], [0.228, 6.209, 19.175], [4.186, 10.364, 16.057], [10.238, 9.789, 18.459], [2.388, 5.171, 17.013], [3.252, 7.168, 14.821], [3.04, 3.455, 16.3], [1.008, 1.265, 14.763], [9.412, 0.336, 17.05], [9.558, 9.587, 15.642], [4.656, 4.056, 15.59], [5.057, 8.423, 19.719], [8.179, 8.586, 14.654], [7.701, 9.956, 18.365], [6.984, 8.224, 16.026]]}, "notes_on_the_results": {"known_limit": "Where our DFT code holds a lanthanide's 4f shell in the core, it uses pslibrary's PAW files with an added f projector. That projector was set by agreement with VASP, so a repeat in VASP isn't wholly independent. "}, "run_times": ["melt and quench of 2 cells with the learned potential PET-MAD, 64 runs (170 atoms): 2,063 to 6,745 s each on 4 vCPUs (AMD EPYC, Intel Xeon).", "r²SCAN relaxation in our DFT code, 128 runs (170 atoms): 132 to 729 s each on 16 vCPUs (AMD EPYC, Intel Xeon).", "HSE06 single point in our DFT code, 4 runs (170 atoms): 686 to 1,830 s each on 16 vCPUs (AMD EPYC, Intel Xeon)."]}